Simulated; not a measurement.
{"formula": "Cs2NaNdBr6", "space_group": "Fm-3m", "property": "effective masses", "method": {"name": "r²SCAN+rVV10 without spin–orbit coupling or phonons, as the bare bands' conductivity masses, averaged over each edge's carriers at 300 K", "program": "Our DFT code and BoltzTraP2 26.3.1", "known_error": "We have no test with 4f electrons in the core, and in our tests against HSE06 with spin–orbit coupling, r²SCAN's mean masses were 8% off for the electrons of 12 semiconductors and 13% off for the holes of nine, which were mostly too light."}, "notes": ["The distance to the next band is the least at one k-point, among the states within 0.1 eV of the edge.", "Real 4f levels, which are left out, can lie within the gap, and then take the place of a band edge.", "Spin–orbit coupling splits a degenerate valence top, and in our tests on nine cubic crystals made the holes' density-of-states mass 1.8 times lighter.", "The remaining notes are on the crystal's structure and ground state.", "Nd is calculated as trivalent, with its 4f electrons held in the core, so their moment and levels are left out. Its PAW file is pslibrary's, regenerated with an added f projector that was set by agreement with VASP.", "The gap in r²SCAN+rVV10 is usually too narrow, but the 4f levels that are left out, above all Pr's and Tb's, can really lie inside a wide gap, and make the real one narrower still."], "structure": {"cell": {"a": 11.378}, "sites": [["Cs", "8c", 0.25, 0.25, 0.25], ["Na", "4a", 0, 0, 0], ["Nd", "4b", 0.5, 0.5, 0.5], ["Br", "24e", 0.249, 0, 0]], "relaxed_in": "r²SCAN+rVV10", "starting_structure": "a calculated one from the Materials Project"}, "values": {"electron_mass_mₑ": 1.6, "electron_density_of_states_mass_mₑ": 3.9, "effective_density_of_conduction_states_at_300_K_per_cm3": 1.9e+20, "conduction_bottom_at": "Γ", "distance_to_the_next_conduction_band_eV": 0.0, "hole_mass_mₑ": 1.9, "hole_density_of_states_mass_mₑ": 7.3, "effective_density_of_valence_states_at_300_K_per_cm3": 4.9e+20, "valence_top_at": "Γ", "distance_to_the_next_valence_band_eV": 0.0}, "ground_state": {"method": "r²SCAN+rVV10", "program": "our DFT code", "energy_above_hull_meV_per_atom": 9, "magnetic_order_without_4f_moments": "none"}, "notes_on_the_results": {"notes": ["Three bands meet at the conduction bottom, to within 5 meV.", "Three bands meet at the valence top, to within 5 meV."]}, "run_times": {"this_property": ["Our DFT code, r²SCAN+rVV10 single point with band energies, 3 runs (10 atoms, 3×3×3 k-mesh): from 5 s (bands at 1 k-point) to 9 s (bands at 25 k-points) on 4 vCPUs (Intel Xeon), summing to 21 s.", "Our DFT code, r²SCAN+rVV10 single point with band energies, 4 runs (10 atoms, 3×3×3 k-mesh): from 8 s (bands at 57 k-points) to 17 s (bands at 320 k-points) on 16 vCPUs (Intel Xeon), summing to 52 s.", "BoltzTraP2, band interpolation and Boltzmann transport (10 atoms, 9 bands, 223 irreducible k-points): 7 s on 4 vCPUs (AMD EPYC).", "Together these used 16 vCPU-minutes."]}}